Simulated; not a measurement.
{"formula": "CsCdCrCl6", "space_group": "P312", "property": "Bader charges", "method": {"name": "r²SCAN+U+rVV10 (U = 1 eV on Cr), with Bader's analysis of the density", "program": "our DFT code", "known_error": "In our tests on over 100 crystals, our DFT code's and VASP's mean charges of an element differed by 0.01 e in the median, and by about 0.3 e at most, in perchlorates, where our DFT code's match a calculation with all the electrons."}, "notes": ["A Bader charge is not an oxidation state: in a salt it's usually smaller, and in an alloy it also counts how the atoms share the space.", "Our own script averages the atoms' charges, and gives any maximum of the density on a bond between two like atoms of a non-metal or metalloid to those atoms.", "The remaining notes are on the crystal's structure and ground state.", "In our tests on five chlorides and bromides, the gap in r²SCAN with a U was up to 1.5 eV too narrow.", "r²SCAN+U+rVV10 can choose the wrong magnetic order, or give one to a crystal that really has none."], "values": {"mean_charges_e": {"Cs": 0.9, "Cd": 1.23, "Cr": 1.68, "Cl": -0.63}, "mean_basin_volumes_Å3": {"Cs": 38.6, "Cd": 15.8, "Cr": 9.2, "Cl": 30.9}}, "structure": {"cell": {"a": 6.476, "c": 7.707}, "sites": [["Cs", "1a", 0, 0, 0], ["Cd", "1d", "1/3", "2/3", 0.5], ["Cr", "1f", "2/3", "1/3", 0.5], ["Cl", "6l", 0.3796, 0.0301, 0.3197]], "relaxed_in": "r²SCAN+U+rVV10 (U = 1 eV on Cr)", "starting_structure": "a calculated one from the Alexandria database"}, "ground_state": {"method": "r²SCAN+U+rVV10", "program": "our DFT code", "energy_above_hull_meV_per_atom": 47, "magnetic_order": "antiferromagnetic"}, "notes_on_the_results": {"notes": ["The basins leave out 11% of the cell, where the density is under 0.001 electrons per bohr³."]}, "run_times": {"this_property": ["Our DFT code, r²SCAN+U+rVV10 single point with Bader charges (18 atoms, 96 k-points, spin-polarised): 79 s on 16 vCPUs (Intel Xeon)."]}}